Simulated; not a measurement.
{"material": "amorphous Si₆₇La₃₃ oxynitride with 39% N", "nominal_atomic_percent": {"La": 13.01, "N": 23.62, "O": 36.94, "Si": 26.42}, "how_its_cells_were_made": "The learned potential PET-MAD-S 1.6 cooled 6 melts of about 100 atoms (starting temperature 3700 to 4300 K) at 81 to 94 K/ps, with its pressure corrected to DFT's, to 45% of their starting temperature, and then to 300 K in a few ps. VASP, in r²SCAN+rVV10 without spin, then relaxed each glass's atoms and volume at 0 K. Springs kept the hot anions from pairing. So fast a quench leaves more disorder than a real glass has, and the composition may really crystallise or unmix.", "cell": "Number 6 of 6. One cell's values scatter about the glass's.", "atoms_in_the_cell": {"La": 13, "N": 25, "O": 38, "Si": 28}, "structure": {"method": "A learned potential's quench, last relaxed in r²SCAN+rVV10 by our DFT code.", "cubic_cell_side_angstrom": 11.197, "positions_angstrom": {"La": [[3.7, 1.2, 8.28], [5.33, 5.41, 10.1], [7.74, 2.33, 11.18], [4.25, 2.67, 1.23], [3.13, 5.66, 7.09], [7.33, 9.72, 4.41], [6.6, 6.05, 4.88], [9.52, 4.79, 2.57], [0.69, 3.94, 10.47], [10.65, 1.75, 3.2], [8.27, 2.2, 6.88], [7.64, 8.25, 10.96], [1.8, 9.79, 2.63]], "N": [[8.34, 9.38, 9.09], [3.51, 11.04, 1.48], [11.05, 6.0, 5.46], [3.54, 7.61, 1.91], [10.6, 1.67, 7.19], [10.05, 8.13, 6.95], [10.61, 8.96, 0.13], [2.1, 1.36, 6.57], [0.44, 8.16, 3.8], [1.76, 7.9, 6.32], [0.61, 10.3, 6.74], [3.47, 7.4, 9.36], [8.48, 5.74, 6.56], [7.84, 6.16, 9.49], [7.34, 8.54, 6.53], [8.93, 7.3, 4.33], [1.43, 7.01, 0.12], [6.93, 3.99, 7.99], [10.61, 10.86, 9.2], [5.72, 2.78, 3.14], [4.97, 4.08, 5.71], [3.05, 10.22, 5.13], [9.19, 9.4, 2.55], [4.54, 7.81, 6.21], [0.86, 8.46, 8.95]], "O": [[1.6, 10.34, 10.87], [1.49, 5.71, 8.9], [5.28, 10.74, 3.37], [8.27, 4.84, 0.62], [9.92, 3.4, 5.07], [5.61, 1.89, 7.31], [6.04, 7.76, 3.28], [6.01, 0.8, 1.01], [1.5, 2.58, 8.83], [3.39, 3.79, 3.49], [5.63, 8.73, 8.69], [8.21, 1.04, 9.22], [4.07, 1.52, 4.73], [8.8, 10.84, 0.16], [6.05, 6.38, 7.58], [10.26, 7.02, 1.89], [3.1, 1.42, 10.6], [5.75, 3.37, 10.99], [5.94, 6.92, 0.69], [9.11, 10.66, 6.89], [3.43, 5.12, 0.37], [0.97, 0.3, 4.21], [5.66, 10.7, 5.82], [0.95, 3.87, 6.66], [3.34, 9.7, 7.73], [1.73, 5.48, 2.18], [9.59, 3.87, 9.8], [11.0, 3.29, 1.44], [2.34, 6.02, 4.63], [8.43, 2.42, 2.29], [0.86, 3.93, 4.04], [4.21, 3.95, 8.29], [7.7, 4.25, 3.92], [10.24, 6.21, 10.7], [4.04, 10.24, 10.06], [5.74, 9.34, 1.25], [11.05, 11.18, 1.67], [7.8, 1.52, 4.61]], "Si": [[3.04, 11.08, 11.07], [5.22, 7.82, 1.87], [1.65, 0.03, 5.67], [11.17, 4.3, 5.43], [8.93, 5.23, 10.38], [4.64, 3.04, 4.41], [5.47, 3.51, 7.29], [5.89, 8.02, 7.21], [3.27, 8.89, 6.26], [7.53, 5.57, 7.91], [9.9, 10.14, 1.23], [9.99, 8.05, 3.26], [10.98, 7.31, 0.44], [0.94, 2.33, 7.33], [0.48, 8.66, 7.25], [4.04, 8.94, 9.04], [7.34, 2.66, 3.53], [1.06, 7.1, 4.94], [8.93, 10.86, 9.66], [4.54, 11.16, 4.81], [0.35, 9.69, 10.02], [2.14, 4.79, 3.56], [9.55, 6.81, 5.89], [8.65, 9.1, 7.44], [5.18, 10.83, 1.71], [1.82, 7.14, 9.6], [2.7, 6.38, 1.15], [10.6, 0.04, 7.49]]}}, "density": {"method": "The volume that VASP's r²SCAN+rVV10 gave after the learned potential's quench.", "known_error": "It was 4% from the measured density (root mean square) in 45 oxide glasses and dense films.", "g_per_cm3": 4.2}, "thermal_conductivity": {"method": "Calculated by the harmonic theory of Allen and Feldman, in r²SCAN+rVV10 without spin, by our plane-wave PAW DFT code. That relaxed the cell's atoms again at its volume, to 0.003 eV/Å, and found its force constants by perturbation theory, at 500 eV and Γ. They were interpolated to 4×4×4 wavevectors, with the long-ranged forces of the Born charges. A mode's diffusivity sums its couplings to the others by the heat flux, and we gave that sum's delta function a Gaussian's standard deviation of 1.4 meV, which is four spacings of the lower half of the modes. The modes have Bose–Einstein statistics, and the structure is frozen at every temperature. Anharmonicity, the long free paths of sound waves, any electrons' heat and a film's interfaces are left out.", "known_error": "It usually reads low, and it failed its check on films. For about 55 bulk oxide glasses at room temperature, it gave a median 0.8 of the measured value, and 0.65 to 1.1 for eight in ten. About a quarter of those were measured as diffusivities, which we multiplied by our own heat capacities. For 19 oxide and nitride films the median was 0.8 too, but that range was 0.5 to 1.6, and it predicted the changes between one laboratory's films no better than assuming none. In–Zn and In–Ga–Zn oxides read 0.45 to 0.75, and no oxide of Hf or Zr could be checked. Other temperatures are nearly unchecked, and the cold values can be much lower still, as Si₃N₄'s was at 100 K.", "at_300_k_w_per_m_k": 0.738, "along_x_y_and_z_at_300_k_w_per_m_k": [0.754, 0.69, 0.77], "by_temperature_w_per_m_k": {"100 K": 0.333, "150 K": 0.483, "200 K": 0.594, "250 K": 0.676, "300 K": 0.738, "400 K": 0.821, "500 K": 0.872, "600 K": 0.905}}, "dielectric_response": {"method": "Perturbation theory in r²SCAN+rVV10 by our DFT code, on a shifted 2×2×2 mesh, with the ions' part from the harmonic modes at Γ. One soft mode can dominate that part in a cell.", "known_error": "These weren't themselves checked against measurements. In 356 oxide cells both constants were a median 2% above those of a method in VASP, whose static constant erred by about 25% against measured oxides. That one was 1.6 to 1.8 times too high for five of nine films with much La or Zr, and only 0.4 to 0.6 of the four highest measured constants, those of Nb₂O₅, SrTa₂O₆, LaLuO₃ and a bismuth borate.", "electronic_dielectric_constant": 3.65, "static_dielectric_constant": 13.1, "mean_born_charges_e": {"La": 4.06, "N": -2.44, "O": -2.13, "Si": 3.19}}, "run_times": ["r²SCAN+rVV10 relaxation, perturbation theory with a field and Allen–Feldman sums in our DFT code (104 atoms): 463 s on 16 vCPUs (AMD EPYC)."]}